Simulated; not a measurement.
{"formula": "VZn2", "space_group": "I4/mmm", "property": "altermagnetism and spin splitting", "method": {"name": "r²SCAN", "program": "dft", "known_error": "Its classing of a given order agreed with a second analysis for all 137 antiferromagnets in our tests, so it is as sure as the calculated order and structure."}, "notes": ["In the calculated order, spins are opposed in all of the V–V pairs at 2.63 Å and in none at 3.72 Å. The real crystal's pattern can be another.", "The remaining notes are on the crystal's structure and ground state.", "r²SCAN's large moments on V made several metals' volumes over 5% too large in our tests."], "caution": "The crystal's structure or ground state is in some doubt; see the notes after the results.", "structure": {"cell": {"a": 2.627, "c": 12.012}, "sites": [["V", "2a", 0, 0, 0], ["Zn", "4e", 0, 0, 0.3327]], "relaxed_in": "r²SCAN", "starting_structure": "a calculated one from the Alexandria database"}, "values": {"is_altermagnet": false, "largest_spin_moment_within_a_sphere_μB": 1.62}, "ground_state": {"method": "r²SCAN", "program": "dft", "energy_above_hull_meV_per_atom": 0, "magnetic_order": "antiferromagnetic"}, "notes_on_the_results": {"notes": ["It isn't an altermagnet, since a translation takes one spin's atoms to the other's, which makes the two spins' bands the same at every k-point. None of the orders that were searched is one.", "The remaining notes are on the crystal's structure and ground state.", "Only some starts reach its moments, and DFT often gives such a metal moments that the real one lacks, so this one's may not be real.", "In its magnetic order, a distortion strains the crystal by up to 1.0%, which is averaged out in the structure that is given."]}}